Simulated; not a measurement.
{"formula": "Pb2RuF8", "space_group": "C2/m", "property": "magnetic ground state among collinear orders", "method": {"name": "r²SCAN", "program": "dft", "known_error": "On insulators without a U in our tests, it told rightly whether a magnet has a net moment or is an antiferromagnet in 124 of 135, missed measured ordered moments by 0.4 μB on average, and gave an order to 9 of 22 that really have none. Its competing phases and elements may have used any of our builds. Put on one zero, their energies agreed within 0.13 meV per atom in nine of ten, but about one magnetic run in fifty ended in another state."}, "notes": ["The moments are spins alone, and a site's is that within a sphere whose radius is about 0.4 of its atom's shortest bond. That holds only a third to three quarters of a 4d or 5d ion's spin.", "A label such as F1 counts that element's sites, in the structure's order.", "The values with spin–orbit coupling rest on a further run, with no atom moved and the spins started along c. All the others leave it out.", "The magnetic orders were compared without spin–orbit coupling, which is strong on Ru, and can change which is lowest."], "caution": "Some of these results are doubtful; see the notes after them.", "structure": {"cell": {"a": 10.457, "b": 7.613, "c": 4.758, "beta": 109.58}, "sites": [["Pb", "4i", 0.3435, 0, 0.6475], ["Ru", "2a", 0, 0, 0], ["F", "4i", 0.1136, 0, 0.7701], ["F", "4i", 0.418, 0, 0.1903], ["F", "8j", 0.1193, 0.1794, 0.2524]], "relaxed_in": "r²SCAN", "starting_structure": "a calculated one from the Alexandria database"}, "values": {"magnetic_order": "antiferromagnetic", "kind_of_order_is_decided_in_this_method": false, "net_moment_μB_per_formula_unit": 0.0, "site_moments_μB": {"Ru": [1.14, -1.14], "F1": [0.13, -0.13]}, "with_spin_orbit": {"sizes_of_spin_moments_μB": {"Ru": 1.14}}, "without_it_on_the_same_k_points": {"sizes_of_spin_moments_μB": {"Ru": 1.14}}, "list_of_orders": [{"order": "the ground state's order (spins opposed in all of the Ru–Ru pairs at 4.76 Å and half at 6.47 Å)", "energy_meV_per_magnetic_atom": -0.7}, {"order": "spins opposed in all of the Ru–Ru pairs at 4.76 Å and all at 6.47 Å", "energy_meV_per_magnetic_atom": -0.6}, {"order": "spins opposed in all of the Ru–Ru pairs at 4.76 Å and none at 6.47 Å", "energy_meV_per_magnetic_atom": -0.5}, {"order": "spins opposed in none of the Ru–Ru pairs at 4.76 Å and half at 6.47 Å", "energy_meV_per_magnetic_atom": -0.2}, {"order": "parallel spins", "energy_meV_per_magnetic_atom": 0}]}, "ground_state": {"method": "r²SCAN", "program": "dft", "energy_above_hull_meV_per_atom": 0}, "notes_on_the_results": {"notes": ["By their coarse meshes of k-points, the list's energies can be several meV off.", "The lowest orders that were compared lie within 1 meV per magnetic atom of each other, so in this method the crystal would order only below about 10 K, if at all, unless other pairs of spins couple more strongly.", "The magnetic order is undecided, since the lowest states are too close to rank with confidence. One of them has a net moment of 2.0 μB per formula unit, and the values are for another. Spins are opposed in all of the Ru–Ru pairs at 4.76 Å and in half at 6.47 Å. The spins form alternating (1 1 −1) layers, 4.0 Å apart.", "This is the lowest state found from seven collinear starts. The list's distances and energies, per Ru, are from rougher runs with fewer k-points, on the structure relaxed from parallel spins. With the full k-points, and relaxed only where that promised a gain, this state lies 0.7 meV per Ru below parallel spins. Relaxing this order promised next to no gain, so its structure is the one to which the parallel start relaxed. The gap depends on the order: in r²SCAN and on the same k-points, another state, with a net moment of 2.0 μB per formula unit, has a gap that is 0.16 eV narrower. The list leaves out further states, from −0.2 up.", "Without a U, the gap in r²SCAN of a compound with moments on an open d shell can be several times too narrow."]}}